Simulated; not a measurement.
{"material": "amorphous Zn₅₆Si₂₄In₁₂Ga₈ oxide", "family": "amorphous oxide semiconductors", "design": {"base": "Zn", "second": "In", "second_percent": 12, "third": "Si", "third_percent": 24, "fourth": "Ga", "fourth_percent": 8}, "nominal_atomic_percent": {"Ga": 3.42, "In": 5.13, "O": 57.26, "Si": 10.26, "Zn": 23.93}, "method": "One cell of this glass, which learned potentials quenched from the melt and DFT then relaxed. One cell's values scatter about the glass's. Springs kept the hot anions from pairing. So fast a quench leaves more disorder than a real glass has, and the composition may really crystallise or unmix. VASP then calculated the cells in r²SCAN+rVV10 at one k-point, without spin. A cell counts as relaxed if no force is over 0.15 eV/Å. A learned potential proposes how the ions follow a strain or a field, and directions in which it slides are pinned. That can leave one cell's modulus a fifth too high. The moduli are Voigt's averages, an upper bound. Neighbours are counted within 1.32 times the cation's usual distance to its three nearest anions, and their means are over the cations. The mean bond length averages each kind of bond's median. The formation energy is from the elements' crystals and molecules, whose runs had their own cutoff and k-meshes, with no correction. The electrons' responses are plain r²SCAN's. The spectrum is of independent electrons on a finer mesh, with the empty bands raised by HSE06's shift. Tauc's line is fitted where α is 30,000 to 200,000 per cm, and no gap is given where it ends well below the cells' lowest transitions. The index is at 633 nm, from ε∞ in a finite field, with that spectrum's dispersion.", "check_against_measurements": {"summary": "Against measurements on dense films and bulk glasses of oxides and oxynitrides, this method's mean error, and its root-mean-square error in a change, were: density 1% low and 5% (45 cases); Young's modulus 18% low and 21% (29 cases); index 1% high and 3% (34 cases); dielectric constant κ 3% low and 37% (76 cases); Tauc gap 13% low and 23% (31 cases, and 1 with no value). Over amorphous materials of all sorts, they were 1% high and 2% for 50 bond lengths, and 1% high and 13% for 53 coordination numbers. No formation energy or thermal conductivity was compared.", "properties": {"density": {"bar": "met", "least_change_taken_as_resolved": "12%"}, "Young's modulus": {"bar": "missed, with an error in a change of 21% (23% among films), against a bar of 11% and 64% for predicting no change", "least_change_taken_as_resolved": "26%"}, "refractive index": {"bar": "missed, with an error in a change of 4.1% among films, against a bar of 3.5% and 19% for predicting no change", "least_change_taken_as_resolved": "7%"}, "dielectric constant κ": {"bar": "missed, with an error in a change of 37% (45% among films), against a bar of 15% and 90% for predicting no change", "least_change_taken_as_resolved": "57%"}, "mean bond length": {"bar": "missed, with an error in a change of 2.7% among films, against a bar of 2% and 22% for predicting no change", "least_change_taken_as_resolved": "4%"}, "mean coordination number": {"bar": "missed, with an error in a change of 13% (15% among films), against a bar of 10% and 69% for predicting no change", "least_change_taken_as_resolved": "17%"}}}, "atoms_in_the_cell": {"Ga": 3, "In": 5, "O": 55, "Si": 10, "Zn": 23}, "density_g_per_cm3": 4.783, "youngs_modulus_gpa": 84.623, "mean_coordination": 4.341, "mean_bond_length_angstrom": 1.923, "formation_energy_ev_per_atom": -2.049, "bulk_modulus_gpa": 77.532, "shear_modulus_gpa": 32.101, "failures": [], "structure_from_the_learned_potential": {"cubic_cell_side_angstrom": 10.649, "positions_angstrom": {"Ga": [[2.088, 2.579, 6.13], [10.218, 7.556, 10.226], [8.323, 1.844, 1.144]], "In": [[0.053, 3.549, 3.366], [0.092, 7.296, 2.576], [8.338, 9.608, 2.949], [5.351, 10.171, 1.835], [0.073, 5.035, 8.016]], "O": [[5.342, 9.234, 9.096], [3.94, 5.466, 6.25], [0.637, 6.832, 4.539], [1.198, 7.454, 0.733], [2.09, 4.977, 9.252], [2.089, 2.544, 10.14], [7.655, 8.826, 6.872], [10.329, 9.531, 2.387], [4.07, 8.837, 0.665], [9.999, 5.751, 9.744], [4.554, 9.826, 6.808], [5.692, 7.138, 5.031], [7.335, 2.803, 10.455], [4.499, 3.705, 9.527], [7.335, 0.501, 1.887], [6.207, 5.458, 2.558], [9.695, 0.283, 7.623], [6.056, 6.512, 7.481], [6.55, 0.897, 6.079], [0.372, 3.342, 6.989], [0.616, 5.102, 2.002], [3.91, 5.31, 1.011], [2.749, 10.035, 8.822], [9.757, 0.745, 0.567], [1.672, 10.627, 1.195], [7.604, 0.709, 9.185], [8.936, 5.786, 6.982], [4.68, 9.817, 3.753], [0.341, 9.108, 9.489], [1.676, 3.654, 4.684], [8.593, 0.083, 4.654], [1.247, 6.497, 7.054], [7.097, 2.386, 4.055], [8.507, 8.26, 9.576], [2.793, 8.049, 5.623], [8.936, 2.224, 6.02], [4.18, 3.929, 3.28], [9.38, 2.612, 8.593], [9.184, 6.932, 1.214], [3.682, 7.104, 9.324], [9.096, 4.556, 4.392], [6.892, 3.082, 7.841], [0.194, 1.541, 2.828], [4.01, 2.053, 5.611], [6.736, 8.533, 2.111], [3.658, 6.413, 3.312], [4.616, 1.294, 1.124], [3.042, 3.156, 7.615], [8.69, 7.683, 3.949], [6.3, 4.553, 5.527], [1.012, 1.133, 6.616], [0.359, 8.854, 6.295], [4.858, 1.094, 8.636], [8.901, 3.469, 1.853], [5.961, 7.007, 10.403]], "Si": [[10.181, 1.875, 7.199], [7.816, 2.324, 8.942], [0.204, 0.338, 1.771], [2.868, 3.529, 9.18], [4.264, 10.271, 8.352], [7.784, 1.402, 5.152], [1.29, 7.612, 5.842], [4.748, 8.049, 10.067], [5.512, 5.85, 6.09], [4.547, 5.288, 2.495]], "Zn": [[2.062, 9.117, 10.603], [7.543, 7.694, 0.542], [3.974, 8.109, 4.149], [1.063, 10.037, 7.753], [9.389, 6.326, 5.147], [2.881, 5.086, 4.562], [5.008, 2.574, 7.331], [7.06, 10.479, 7.644], [5.276, 3.034, 4.5], [2.816, 1.369, 0.69], [9.281, 9.586, 6.114], [5.786, 8.378, 6.588], [7.6, 4.165, 3.217], [6.903, 7.069, 3.455], [3.011, 6.242, 7.793], [7.955, 7.186, 8.004], [2.015, 5.657, 0.61], [8.053, 4.094, 6.356], [4.676, 0.312, 5.228], [5.429, 2.111, 10.295], [4.987, 5.431, 10.026], [9.323, 10.24, 9.527], [9.629, 4.958, 0.816]]}}, "structure_relaxed_by_dft": {"cubic_cell_side_angstrom": 10.618, "positions_angstrom": {"Ga": [[2.076, 2.563, 6.109], [10.193, 7.539, 10.195], [8.309, 1.842, 1.135]], "In": [[0.042, 3.537, 3.354], [0.109, 7.266, 2.572], [8.322, 9.569, 2.921], [5.342, 10.142, 1.835], [0.073, 5.004, 7.997]], "O": [[5.34, 9.232, 9.1], [3.906, 5.424, 6.222], [0.66, 6.793, 4.525], [1.201, 7.443, 0.727], [2.072, 4.969, 9.224], [2.055, 2.545, 10.132], [7.612, 8.775, 6.862], [10.311, 9.482, 2.365], [4.069, 8.804, 0.694], [9.946, 5.729, 9.711], [4.532, 9.797, 6.804], [5.68, 7.097, 5.037], [7.321, 2.847, 10.435], [4.48, 3.684, 9.5], [7.318, 0.49, 1.865], [6.196, 5.451, 2.536], [9.582, 0.278, 7.565], [6.016, 6.442, 7.488], [6.526, 0.901, 6.07], [0.352, 3.333, 6.929], [0.63, 5.096, 2.001], [3.915, 5.319, 0.968], [2.75, 10.028, 8.822], [9.748, 0.738, 0.557], [1.692, 10.601, 1.204], [7.563, 0.736, 9.197], [8.905, 5.769, 6.976], [4.69, 9.782, 3.752], [0.353, 9.089, 9.435], [1.674, 3.621, 4.64], [8.551, 0.068, 4.627], [1.237, 6.478, 7.043], [7.064, 2.366, 4.007], [8.482, 8.255, 9.559], [2.806, 8.018, 5.622], [8.902, 2.223, 5.974], [4.157, 3.912, 3.225], [9.366, 2.601, 8.57], [9.158, 6.91, 1.231], [3.644, 7.127, 9.288], [9.059, 4.556, 4.383], [6.88, 3.102, 7.816], [0.18, 1.52, 2.846], [3.985, 2.048, 5.587], [6.706, 8.496, 2.113], [3.645, 6.4, 3.284], [4.622, 1.306, 1.153], [3.019, 3.138, 7.6], [8.674, 7.683, 3.969], [6.264, 4.503, 5.499], [0.997, 1.107, 6.636], [0.361, 8.832, 6.262], [4.849, 1.118, 8.615], [8.894, 3.459, 1.86], [5.956, 6.985, 10.343]], "Si": [[10.128, 1.862, 7.16], [7.794, 2.348, 8.927], [0.218, 0.329, 1.773], [2.848, 3.517, 9.161], [4.264, 10.26, 8.345], [7.749, 1.393, 5.117], [1.297, 7.585, 5.83], [4.734, 8.033, 10.045], [5.484, 5.8, 6.079], [4.535, 5.28, 2.456]], "Zn": [[2.071, 9.096, 10.574], [7.521, 7.662, 0.55], [3.968, 8.082, 4.128], [1.075, 9.999, 7.735], [9.368, 6.315, 5.153], [2.845, 5.08, 4.531], [5.002, 2.583, 7.296], [7.124, 10.467, 7.618], [5.236, 3.001, 4.443], [2.819, 1.408, 0.73], [9.235, 9.506, 6.056], [5.746, 8.344, 6.589], [7.564, 4.162, 3.204], [6.884, 7.051, 3.467], [3.013, 6.228, 7.766], [7.907, 7.146, 8.011], [2.02, 5.647, 0.595], [8.036, 4.089, 6.317], [4.658, 0.304, 5.226], [5.425, 2.104, 10.274], [5.018, 5.401, 9.951], [9.3, 10.217, 9.495], [9.598, 4.941, 0.816]]}}, "run_times": ["melt and quench on the learned potential PET-MAD-S 1.6 (with VASP's single points, to correct its pressure), 6 runs (96 to 103 atoms): 2,542 to 4,205 s each on 16 vCPUs (AMD EPYC).", "r²SCAN+rVV10 relaxation in VASP, 6 runs (96 to 103 atoms): 1,183 to 3,533 s each on 16 vCPUs (AMD EPYC, Intel Xeon).", "r²SCAN response to a field in VASP, 4 runs (96 to 103 atoms): 1,978 to 2,538 s each on 16 vCPUs (AMD EPYC).", "r²SCAN+rVV10 force constants in VASP, 4 runs (96 to 103 atoms): 1,314 to 2,056 s each on 16 vCPUs (AMD EPYC, Intel Xeon).", "r²SCAN+rVV10 elastic constants in VASP, 6 runs (96 to 103 atoms): 2,385 to 3,520 s each on 16 vCPUs (AMD EPYC, Intel Xeon).", "HSE06 levels in VASP, 4 runs (96 to 103 atoms): 215 to 417 s each on 16 vCPUs (AMD EPYC, Intel Xeon).", "r²SCAN optical spectrum in VASP, 4 runs (96 to 103 atoms): 1,201 to 2,651 s each on 16 vCPUs (AMD EPYC)."]}